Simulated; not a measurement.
{"formula": "CaSO4", "space_group": "Pmn2_1", "property": "spin–orbit splittings at the band edges", "method": {"name": "r²SCAN with spin–orbit coupling", "program": "dft", "known_error": "In our tests on 11 semiconductors with no atom heavier than tellurium, r²SCAN's split-off energies were typically 5% under the measured ones (in Carrier and Wei, arXiv:cond-mat/0403409), while its gaps are usually too narrow, and its spin splittings have had only one test against measurement (Sakano et al., arXiv:1205.3005)."}, "notes": ["The bands, and so the gap, were made self-consistent with spin–orbit coupling, with no atom moved.", "Coordinates of k are in the reciprocal axes of the conventional cell.", "The remaining notes are on the crystal's structure and ground state.", "The gap in r²SCAN is typically 20 to 30% too narrow, by our tests."], "structure": {"cell": {"a": 6.894, "b": 4.741, "c": 4.696}, "sites": [["Ca", "2a", 0, 0.1476, 0], ["S", "2a", 0, 0.6612, 0.5044], ["O", "2a", 0, 0.3568, 0.4405], ["O", "2a", 0, 0.6868, 0.8191], ["O", "4b", 0.1722, 0.8024, 0.3809]], "relaxed_in": "r²SCAN", "starting_structure": "a calculated one from the Open Quantum Materials Database"}, "values": {"r²SCAN_gap_without_the_coupling_eV": 6.75, "r²SCAN_gap_with_the_coupling_eV": 6.75, "valence_top_at": "zone-boundary point k = (0, 0.5, 0)", "conduction_bottom_at": "Γ", "valence_spin_splitting_meV": 0, "valence_spin_splitting_coefficient_α_eV_Å": "under 0.05", "conduction_spin_splitting_meV": 0, "conduction_spin_splitting_coefficient_α_eV_Å": "under 0.05"}, "ground_state": {"method": "r²SCAN", "program": "dft", "energy_above_hull_meV_per_atom": 31, "magnetic_order": "none"}, "notes_on_the_results": {"notes": ["Without the coupling, neither edge is a threefold level that lies clear of the other bands, so no split-off energy is given.", "Spins at the valence edge: the band's two branches lie within 1 meV of each other. Near the zone-boundary point k = (0, 0.5, 0) they have no splitting that is linear in k, or one with a coefficient under 0.05 eV Å. The fit gives about 0.005, which is too small to be resolved here.", "Spins at the conduction edge: the band's two branches lie within 1 meV of each other. Near Γ they have no splitting that is linear in k, or one with a coefficient under 0.05 eV Å.", "The remaining notes are on the crystal's structure and ground state.", "The crystal lies 31 meV per atom above another structure of this formula, a measured one (COD 9017811) in space group Cmcm."]}, "run_times": {"this_property": ["r²SCAN+SOC single point with band energies (12 atoms, 72 k-points, with a search for the band edges over many further k-points): 16 s on 16 vCPUs (AMD EPYC)."]}}